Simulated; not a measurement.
{"formula": "Zr4CoCuAs2", "space_group": "Pm", "property": "relaxed structure and formation energy", "method": {"name": "r²SCAN", "program": "dft", "known_error": "On magnetic metals in our tests, it missed measured formation enthalpies by 0.08 eV per atom and volumes by 2% on average. Its competing phases and elements may have used any of our builds. Put on one zero, their energies agreed within 0.13 meV per atom in nine of ten, but about one magnetic run in fifty ended in another state."}, "notes": ["A learned potential took the relaxation's first steps, and DFT finished it. No distortion of lower symmetry was looked for, except any that an order of spins or orbitals brings, so the crystal may be unstable against one.", "The hull is built from a list of measured and predicted phases of these elements, in the same method. Most of those were relaxed by a learned potential and then loosely by DFT, which in a few left the potential's cell as it was.", "In our tests the cohesive energies of 22 transition metals missed by 0.4 eV per atom on average, and a compound carries its elements' errors in proportion.", "The states at the Fermi level are averaged over about 0.1 eV.", "A label such as Zr1 counts that element's sites, in the structure's order.", "Our list of phases has no other structure of this formula, so none was compared.", "r²SCAN puts the magnetic metals Cr, Fe and Co too low in energy beside many of their compounds, so one that has been made can seem unstable, most of all where that element is among its competing phases. In our tests, the formation energies of CoSb, Co₂P, Zr₂Co, HfCo₂, FeGe, FeSi and Cr₃Si lay about 0.1 to 0.2 eV per atom above measured ones, but those of Pt's alloys with Cr or Fe (CrPt₃, FePt, FePt₃ and Fe₃Pt) lay about as far below."], "caution": "Some of these results are doubtful; see the notes after them.", "values": {"formation_energy_eV_per_atom": -0.815, "energy_above_hull_meV_per_atom": 29, "cohesive_energy_eV_per_atom": 5.46, "band_gap_eV": 0.0, "states_at_fermi_level_per_eV_per_atom": 0.59, "unenhanced_sommerfeld_coefficient_mJ_per_K2_per_mol_of_atoms": 1.4, "density_g_per_cm3": 7.4, "volume_Å3_per_atom": 17.88, "magnetic_order": "antiferromagnetic", "kind_of_order_is_decided_in_this_method": true, "net_moment_μB_per_formula_unit": 0.0, "dimensions_of_bonding": 3, "is_polar": true, "nearest_neighbours_Å": {"Cu–As": 2.43, "Co–As": 2.47, "Zr–Co": 2.65, "Zr–As": 2.75}, "neighbours": {"Zr1": "2 Co at 2.66 and 2.99 Å, 2 Cu at 2.76 Å, 3 As (2 at 2.78 and 1 at 2.99 Å) and 8 Zr (4 at 3.34, 2 at 3.46 and 2 at 3.72 Å)", "Zr2": "4 As (2 at 2.75, 1 at 2.80 and 1 at 2.90 Å), 2 Cu at 2.75 Å, 1 Co at 3.00 Å and 8 Zr at 3.39 to 3.72 Å", "Zr3": "2 Co at 2.71 Å, 4 As (3 at 2.80 and 1 at 2.86 Å), 1 Cu at 3.00 Å and 9 Zr at 3.34 to 3.72 Å", "Zr4": "2 Co at 2.65 Å, 2 Cu at 2.77 and 2.98 Å, 3 As (2 at 2.83 and 1 at 2.87 Å) and 9 Zr at 3.34 to 3.72 Å", "Co": "2 As at 2.47 Å and 7 Zr at 2.65 to 3.00 Å", "Cu": "2 As at 2.43 Å (100° apart) and 7 Zr at 2.75 to 3.00 Å", "As1": "2 Cu at 2.43 Å (100° apart) and 7 Zr at 2.80 to 2.99 Å", "As2": "2 Co at 2.47 Å (98° apart) and 7 Zr at 2.75 to 2.87 Å"}, "shortest_distances_of_other_pairs_Å": {"Co–Co": 3.72, "Cu–Cu": 3.72}, "lowest_mixture_of_other_formulas": [{"formula": "Zr3As2", "space_group": "Pnma", "share_of_atoms": 0.625, "formation_energy_eV_per_atom": -1.201, "structure_is_from": "the Materials Project"}, {"formula": "ZrCo", "space_group": "Pm-3m", "share_of_atoms": 0.152, "formation_energy_eV_per_atom": -0.318, "structure_is_from": "the Materials Project"}, {"formula": "Zr2Co3Cu4", "space_group": "Fmmm", "share_of_atoms": 0.147, "formation_energy_eV_per_atom": -0.216, "structure_is_by_analogy": true}, {"formula": "Zr14Cu51", "space_group": "P-6", "share_of_atoms": 0.076, "formation_energy_eV_per_atom": -0.176, "structure_is_from": "the Materials Project"}], "energy_above_that_mixture_meV_per_atom": 29}, "structure": {"cell": {"a": 5.346, "b": 3.722, "c": 7.639, "beta": 109.75}, "sites": [["Zr", "1a", 0, 0, 0], ["Zr", "1a", 0.4884, 0, 0.5035], ["Zr", "1b", 0.0742, 0.5, 0.6571], ["Zr", "1b", 0.5511, 0.5, 0.1349], ["Co", "1a", 0.4056, 0, 0.8729], ["Cu", "1b", 0.1441, 0.5, 0.2833], ["As", "1a", 0.913, 0, 0.3661], ["As", "1b", 0.6417, 0.5, 0.7847]], "relaxed_in": "r²SCAN", "before_relaxation": {"source": "a calculated one from the Open Quantum Materials Database", "space_group": "Pm", "cell": {"a": 5.364, "b": 3.75, "c": 7.628, "beta": 110.29}, "sites": [["Zr", "1a", 0, 0, 0], ["Zr", "1a", 0.488, 0, 0.5041], ["Zr", "1b", 0.0734, 0.5, 0.6624], ["Zr", "1b", 0.5445, 0.5, 0.1341], ["Co", "1a", 0.4116, 0, 0.876], ["Cu", "1b", 0.1382, 0.5, 0.2837], ["As", "1a", 0.9104, 0, 0.3683], ["As", "1b", 0.6399, 0.5, 0.7857]]}}, "notes_on_the_results": {"notes": ["Through their 3 As, Zr1 and Zr4 each share edges with 3 Zr, and corners with 12 Zr (Zr–As–Zr 74 to 153°). Through their 4 As, Zr2 and Zr3 each share edges with 5 Zr, and corners with 14 Zr (Zr–As–Zr 74 to 153°). That count leaves out Co and Cu.", "The formation energy is relative to ω-Zr (lower in r²SCAN than its usual form), ferromagnetic fcc Co (lower in r²SCAN than its usual form), fcc Cu and black As (not its usual form).", "Only some starts reach its moments, and DFT often gives such a metal moments that the real one lacks, so this one's may not be real."]}, "run_times": {"relaxation_and_ground_state": ["The learned potential PET-OMat, first guess at the structure, which DFT may not use (8 atoms): 9 s on 4 vCPUs (AMD EPYC).", "r²SCAN single point, 12 runs (8 atoms): from 17 s (240 k-points, light settings) to 60 s (240 k-points, spin-polarised, light settings) on 4 vCPUs (AMD EPYC), summing to 5.9 min.", "r²SCAN single point, 12 runs: from 18 s (8 atoms, 630 k-points) to 2.9 min (32 atoms, 200 k-points, spin-polarised) on 16 vCPUs (AMD EPYC), summing to 11 min.", "r²SCAN relaxation, 4 runs (6 steps): from 21 s (8 atoms, 270 k-points) to 2.5 min (32 atoms, 72 k-points, spin-polarised) on 16 vCPUs (AMD EPYC), summing to 4.8 min.", "r²SCAN single point with band energies (16 atoms, 400 k-points, bands at 224 k-points, spin-polarised): 2.5 min on 16 vCPUs (AMD EPYC).", "Together these used 5.2 vCPU-hours."]}}